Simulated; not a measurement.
{"formula": "Ca6Sn2NH", "space_group": "Fm-3m", "property": "phonon spectrum", "method": {"name": "harmonic phonons by finite displacements in r²SCAN", "program": "The DFT code for the forces and phonopy 4.13 for the interpolation, with our own scripts for the force constants and sums", "known_error": "In our tests of r²SCAN on insulators without moments, the highest optical frequency at Γ, without any longitudinal shift, was typically 1.3% from the measured one (91 crystals) and the entropy at 298 K 1.2% (62), with nine in ten within about 6 and 4%, but one soft polar mode was 30% too low."}, "notes": ["The force constants are from frozen waves at 3 distinct wavevectors, on a superlattice that is at least 13 Å across.", "The LO–TO splitting is from Born charges and ε∞ found by perturbation theory with r²SCAN.", "The optical frequencies at Γ are without the shift of the longitudinal modes.", "The sums over the modes are given whether or not the crystal survives to each temperature, and leave out anharmonicity and thermal expansion.", "An instability between the calculated wavevectors could be missed, as could a weak one to a uniform strain.", "The Debye temperature is that of a Debye spectrum with the same mean frequency, and can lie far from the usual one, which rests on the sound waves.", "The dispersion's lines are in the reciprocal axes of the conventional cell, and run from Γ up to the wave that doubles the primitive cell. A point with * is interpolated, which is least sure for the lowest branches, and can make a real mode imaginary. At ζ = 0 the longitudinal modes have their shift for that direction.", "The values leave out spin–orbit coupling."], "structure": {"cell": {"a": 9.816}, "sites": [["Ca", "24e", 0.2402, 0, 0], ["Sn", "8c", 0.25, 0.25, 0.25], ["N", "4a", 0, 0, 0], ["H", "4b", 0.5, 0.5, 0.5]], "relaxed_in": "r²SCAN", "starting_structure": "a calculated one from the Alexandria database"}, "values": {"has_imaginary_modes": false, "highest_frequency_cm-1": 750, "optical_frequencies_at_gamma_cm-1": [47, 47, 47, 96, 96, 96, 114, 114, 114, 138, 138, 138, 195, 195, 205, 205, 205, 243, 243, 243, 320, 425, 425, 425, 726, 726, 726], "highest_longitudinal_frequency_at_gamma_cm-1": 750, "frequencies_at_zone_boundary_cm-1": {"X": [54, 81, 81, 84, 91, 91, 104, 106, 106, 129, 129, 134, 144, 144, 161, 169, 169, 195, 217, 230, 231, 231, 243, 302, 420, 420, 438, 721, 721, 749], "L": [68, 68, 76, 76, 93, 95, 98, 102, 102, 107, 107, 115, 156, 156, 161, 183, 183, 199, 217, 217, 217, 217, 261, 299, 426, 426, 444, 722, 722, 738]}, "dispersion_cm-1": {"(ζ, 0, 0)": {"ζ = 0": [0, 0, 0, 47, 47, 47, 96, 96, 96, 114, 114, 138, 138, 138, 140, 195, 195, 205, 205, 205, 243, 243, 246, 320, 425, 425, 452, 726, 726, 750], "ζ = 1/2*": [48, 53, 53, 77, 84, 84, 91, 98, 98, 113, 113, 135, 142, 142, 147, 190, 190, 195, 207, 217, 237, 237, 245, 310, 422, 422, 450, 723, 723, 747], "ζ = 1": [54, 81, 81, 84, 91, 91, 104, 106, 106, 129, 129, 134, 144, 144, 161, 169, 169, 195, 217, 230, 231, 231, 243, 302, 420, 420, 438, 721, 721, 749]}, "(ζ, ζ, 0)": {"ζ = 0": [0, 0, 0, 47, 47, 47, 96, 96, 96, 114, 114, 138, 138, 138, 140, 195, 195, 205, 205, 205, 243, 243, 246, 320, 425, 425, 452, 726, 726, 750], "ζ = 1/2*": [63, 70, 81, 82, 91, 92, 93, 98, 100, 111, 118, 130, 134, 142, 154, 192, 193, 205, 206, 211, 220, 231, 258, 301, 424, 427, 441, 723, 727, 736], "ζ = 1": [54, 81, 81, 84, 91, 91, 104, 106, 106, 129, 129, 134, 144, 144, 161, 169, 169, 195, 217, 230, 231, 231, 243, 302, 420, 420, 438, 721, 721, 749]}, "(ζ, ζ, ζ)": {"ζ = 0": [0, 0, 0, 47, 47, 47, 96, 96, 96, 114, 114, 138, 138, 138, 140, 195, 195, 205, 205, 205, 243, 243, 246, 320, 425, 425, 452, 726, 726, 750], "ζ = 1/4*": [44, 44, 67, 67, 68, 70, 95, 95, 96, 114, 114, 130, 144, 144, 146, 195, 195, 202, 202, 204, 235, 235, 253, 311, 426, 426, 448, 724, 724, 744], "ζ = 1/2": [68, 68, 76, 76, 93, 95, 98, 102, 102, 107, 107, 115, 156, 156, 161, 183, 183, 199, 217, 217, 217, 217, 261, 299, 426, 426, 444, 722, 722, 738]}}, "density_of_states": {"bin_width_cm-1": 40, "percent_of_modes": [0, 10, 25, 14, 7, 16, 4, 3, 0, 0, 8, 2, 0, 0, 0, 0, 0, 0, 10]}, "mean_frequency_cm-1": 235, "mean_frequency_by_element_cm-1": {"Ca": 172, "Sn": 92, "N": 410, "H": 726}, "debye_temperature_of_the_mean_frequency_K": 451, "widest_gap_cm-1": 269, "branch_groups": [{"branches": 15, "range_cm-1": [0, 161], "kinetic_energy_percent": {"Ca": 59, "Sn": 40}}, {"branches": 8, "range_cm-1": [168, 261], "kinetic_energy_percent": {"Ca": 98}}, {"branches": 1, "range_cm-1": [294, 320], "kinetic_energy_percent": {"Ca": 99}}, {"branches": 3, "range_cm-1": [420, 452], "kinetic_energy_percent": {"N": 91}}, {"branches": 3, "range_cm-1": [721, 750], "kinetic_energy_percent": {"H": 99}}], "zero_point_energy_meV_per_atom": 43.7, "vibrational_free_energy_meV_per_atom": {"50 K": 43, "100 K": 40, "200 K": 22, "298 K": -5, "600 K": -128, "1000 K": -349}, "vibrational_entropy_J_per_K_mol_atoms": {"50 K": 3.3, "100 K": 10.6, "200 K": 22.3, "298 K": 30.5, "600 K": 46.6, "1000 K": 59.0}, "isochoric_heat_capacity_J_per_K_mol_atoms": {"50 K": 7.0, "100 K": 13.9, "200 K": 19.5, "298 K": 21.7, "600 K": 23.9, "1000 K": 24.6}, "isochoric_specific_heat_at_298_K_J_per_g_K": 0.441, "mean_on_site_force_constant_N_per_m": {"Ca": 82, "Sn": 62, "N": 144, "H": 31}, "rms_displacement_along_one_axis_at_298_K_Å": {"Ca": 0.11, "Sn": 0.094, "N": 0.085, "H": 0.164}, "rms_displacement_along_one_axis_at_0_K_Å": {"Ca": 0.055, "Sn": 0.041, "N": 0.058, "H": 0.153}}, "ground_state": {"method": "r²SCAN", "program": "dft", "energy_above_hull_meV_per_atom": 0, "magnetic_order": "none"}, "notes_on_the_results": {"notes": ["The zone's boundary is listed only where a wave doubles the cell. The softest mode there has 100% of its kinetic energy on Ca, and moves the atoms mostly across the wavevector. Ca moves furthest.", "The remaining notes are on the crystal's structure and ground state.", "At its size, the gap in r²SCAN is typically 20 to 40% too narrow, by our tests, and can be under half the real one."]}, "run_times": {"this_property": ["r²SCAN single point (10 atoms, 6×6×6 k-mesh): 11 s on 4 vCPUs (Intel Xeon).", "r²SCAN single point, 12 runs: from 16 s (10 atoms, 6×6×6 k-mesh) to 54 s (20 atoms, 108 k-points) on 16 vCPUs (Intel Xeon), summing to 7.3 min.", "r²SCAN DFPT permittivity and Born charges with their ground state (10 atoms, 6×6×6 k-mesh, 12×12×12 k-mesh for the density and further k-points of its own for the field's response): 97 s on 16 vCPUs (Intel Xeon).", "phonopy, phonon spectrum and thermal properties from given force constants (10 atoms): 2 s on 4 vCPUs (AMD EPYC).", "phonopy, phonon density of states from given force constants (10 atoms): 2 s on 4 vCPUs (AMD EPYC).", "phonopy, phonon dispersion from given force constants (10 atoms): 2 s on 4 vCPUs (AMD EPYC).", "Together these used 2.4 vCPU-hours."]}}